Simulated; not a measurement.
{"material": "amorphous SiO₂/largely crystalline HfO₂ with an oxide layer of 75% Sn and 25% Lu", "family": "dipole layers between amorphous silica and largely crystalline hafnia", "design": {"dopant": "Lu", "codopant": "Sn", "share": 75}, "added_cations_1e14_per_cm2": {"Lu": 1.81, "Sn": 5.44}, "method": "Learned potentials made this structure. NEP89 quenched the two films, and PET-MAD relaxed them, and then, with every mass set to 25 u, melted the middle of the stack at 5000 K, held it at 3200 K for 4.5 ps, cooled it to 1400 K in 9 ps and then to 100 K, and relaxed it. r²SCAN at 500 eV (PAW, Γ point, dipole correction) then relaxed it for up to 12 steps, towards 0.12 eV/Å. Atoms tagged 0 stayed where the potentials put them, and those tagged 2 moved as one body. The undoped stacks' and crystalline oxides' values were calculated beforehand in the DFT code, with the same PAW files. A threshold shift is the vacuum step of a blank, which is the same stack with a layer of HfO₂, less this stack's.", "check_against_measurements": "This method missed its check: for six elements, differences between mean shifts were 0.32 V off, where 0.25 was allowed and predicting no change gives 0.44. That supports a large change's direction, and not its size. The other quantities are unchecked. No measured shift was compared for Lu. No measured shift was compared for Sn.", "limits": "There is no silicon channel, gate metal or fixed charge, and the layer was put at the interface by hand. The potentials have no explicit long-range electrostatics. PET-MAD's energies favour large dipoles more than r²SCAN's do, so it probably exaggerates differences between layers. The slab's free faces can set its gap. The melt's height is fixed by an assumed volume for each oxide, which the added thickness mostly repeats.", "note": "This is one small glass. Its step scatters from glass to glass by 0.6 to 1.2 V, depending on the layer, so only the mean of many is a prediction. A state's shares are as the DFT code divides it among the atoms, and another division would give other shares.", "zero_of_the_shifts": "The blank only adds HfO₂ to HfO₂, which should shift nothing, yet its vacuum step lies 0.26 ± 0.05 V from that of the stack with no layer, for an unknown cause. So the zero of these shifts is unsure by about that much, and those from the blank were mostly more negative than the measured ones. This layer's mean shift is negative from the blank and positive from the stack with no layer, so the calculation doesn't show which way it moves a threshold.", "threshold_shift_of_all_cells_V": {"mean": -0.09, "standard_error": 0.071, "cells": 122, "mean_from_the_stack_with_no_layer": 0.162}, "r2SCAN": {"vacuum_step_hafnia_less_silica_eV": -0.165, "slab_gap_eV": 2.439, "highest_filled_state_shares": {"O": 0.95, "Si": 0.0, "Hf": 0.05, "Sn": 0.0, "Lu": 0.0}, "lowest_empty_state_shares": {"O": 0.6, "Si": 0.02, "Hf": 0.03, "Sn": 0.33, "Lu": 0.02}, "threshold_shift_V": -0.833, "largest_force_left_eV_per_angstrom": 0.086, "dopants": {"Lu": {"effective_coordination_number": 5.16, "oxygen_bond_angstrom": 2.212, "share_of_its_oxygens_on_Si": 0.36, "share_of_its_oxygens_on_Hf": 0.45}, "Sn": {"effective_coordination_number": 5.19, "oxygen_bond_angstrom": 2.051, "share_of_its_oxygens_on_Si": 0.3, "share_of_its_oxygens_on_Hf": 0.63}}, "Si_O_Si_bridges": 43, "oxygens_on_one_Si": 10, "O_O_bonds": 0}, "structure_from_the_learned_potentials": {"cell_angstrom": [10.5, 10.5, 29.0], "elements": "O O Si Si Si Si O Si O O O Si O O O O O O O O Si Si Si Si O O O O O O O Si O O O O O O Si O Si O O O Si Si Si Si O O Si Si Si O O O Si O O O O O O Si Si Si O O O O O O Hf O O O Hf O Hf O O Hf Hf O Hf O O O O Hf O Hf Hf O O O O O O O O O O O O O O O O Hf O O Hf Hf O Hf O O O O Hf Hf Hf O Hf Hf Hf Hf O O O O O O Hf O O O O Hf Hf O O Hf Sn Lu O Sn O O Sn Sn Lu O O O O O O O Sn O O Sn O O O", "tags": "01000011111001110101001001000010001001101101101111101111101100010011000011211122222122212221112211222121211111121222211212121221121122211211212111111111111111111111111", "positions_angstrom": [[1.488, 1.186, 6.892], [3.713, 1.092, 10.274], [5.208, 3.607, 6.236], [2.001, 6.512, 8.457], [0.108, 1.765, 7.586], [2.524, 10.424, 6.666], [0.363, 3.795, 10.937], [8.141, 1.073, 11.954], [3.89, 1.948, 12.766], [2.906, 9.99, 12.477], [6.952, 2.186, 11.895], [10.142, 4.735, 7.886], [2.964, 9.984, 8.185], [0.742, 7.972, 12.286], [4.851, 9.352, 9.918], [1.807, 5.394, 16.458], [0.076, 7.246, 5.092], [1.047, 5.261, 13.693], [6.92, 10.474, 6.104], [7.186, 8.094, 10.392], [5.449, 0.636, 6.438], [6.545, 5.991, 6.378], [4.579, 5.618, 11.444], [3.738, 6.014, 6.101], [5.057, 3.62, 7.852], [6.642, 3.825, 9.851], [7.717, 6.801, 5.622], [5.443, 2.107, 5.759], [2.614, 6.814, 5.268], [1.752, 9.341, 5.734], [1.752, 7.222, 9.916], [5.653, 4.68, 8.916], [9.348, 0.839, 7.077], [1.266, 7.563, 7.461], [8.187, 0.546, 13.488], [9.539, 5.99, 7.066], [3.376, 6.123, 7.686], [5.102, 7.129, 11.524], [9.572, 4.728, 10.707], [9.103, 8.836, 6.207], [5.719, 8.534, 10.998], [0.245, 1.733, 9.208], [10.342, 3.314, 7.106], [9.524, 1.787, 11.598], [6.869, 3.729, 11.442], [9.23, 7.217, 6.022], [3.053, 0.957, 11.803], [9.21, 10.001, 14.266], [4.478, 5.235, 9.878], [9.147, 4.563, 9.161], [0.339, 2.176, 10.78], [4.172, 0.146, 9.063], [2.628, 5.752, 13.671], [8.315, 4.458, 11.712], [9.978, 6.247, 11.137], [3.133, 5.583, 12.126], [0.402, 7.585, 10.769], [7.96, 9.428, 8.302], [1.578, 1.556, 11.534], [8.01, 10.465, 10.778], [6.523, 4.466, 5.81], [3.907, 4.44, 5.673], [3.986, 0.092, 5.918], [8.296, 9.157, 9.862], [1.427, 7.761, 5.844], [8.323, 10.082, 6.875], [5.638, 4.554, 12.138], [9.838, 8.594, 10.04], [5.176, 6.732, 5.911], [1.083, 5.178, 8.497], [6.45, 5.825, 8.028], [5.37, 0.556, 8.058], [7.298, 1.463, 19.726], [6.059, 3.303, 14.862], [7.473, 4.365, 22.085], [9.261, 8.447, 19.653], [4.187, 2.861, 14.463], [9.254, 5.907, 20.308], [7.474, 8.146, 23.464], [0.478, 6.9, 21.883], [3.973, 4.371, 22.095], [5.724, 5.482, 22.369], [3.971, 8.149, 23.47], [7.694, 0.503, 18.01], [5.724, 0.238, 22.377], [0.473, 4.37, 22.095], [9.223, 1.6, 23.857], [0.263, 0.501, 17.807], [2.222, 1.605, 23.864], [3.973, 2.901, 23.488], [5.723, 1.602, 23.855], [0.493, 7.254, 19.745], [7.579, 7.25, 19.756], [7.636, 5.814, 18.469], [2.223, 9.298, 23.901], [2.223, 4.05, 23.908], [5.807, 9.045, 15.555], [3.926, 1.515, 15.929], [9.22, 4.046, 23.906], [0.476, 9.624, 22.085], [3.966, 1.652, 21.902], [5.836, 5.903, 16.682], [2.222, 6.855, 23.848], [5.741, 2.311, 18.416], [7.472, 1.648, 21.899], [7.737, 3.402, 19.588], [0.483, 8.32, 17.815], [5.712, 5.521, 20.19], [10.448, 3.624, 17.178], [6.055, 4.337, 18.451], [5.687, 0.229, 20.296], [3.961, 6.9, 21.884], [0.631, 1.432, 19.63], [0.475, 8.148, 23.469], [5.725, 9.293, 23.896], [2.223, 0.243, 22.382], [7.473, 9.62, 22.078], [2.546, 8.124, 19.854], [4.58, 9.912, 17.842], [3.971, 9.625, 22.085], [1.749, 7.539, 16.493], [0.473, 2.9, 23.489], [3.963, 9.689, 19.727], [9.224, 6.85, 23.836], [1.811, 4.298, 18.358], [9.223, 5.481, 22.368], [2.223, 5.488, 22.373], [3.878, 6.457, 19.629], [2.153, 2.243, 18.117], [5.726, 4.047, 23.907], [0.394, 7.654, 14.973], [2.296, 0.33, 20.204], [5.721, 6.853, 23.835], [0.475, 1.652, 21.902], [7.473, 2.898, 23.485], [2.096, 5.558, 20.165], [9.254, 0.74, 20.178], [9.222, 9.291, 23.894], [7.424, 8.338, 17.902], [9.191, 4.458, 18.604], [9.225, 0.237, 22.378], [0.312, 5.829, 18.388], [7.471, 6.894, 21.881], [1.923, 1.069, 16.488], [5.508, 7.939, 17.251], [9.684, 6.628, 13.565], [2.85, 7.272, 14.252], [1.717, 9.006, 13.775], [1.521, 2.468, 15.146], [3.578, 7.323, 17.548], [7.166, 4.885, 15.459], [0.515, 4.207, 15.393], [5.804, 0.852, 16.905], [9.174, 4.9, 14.821], [3.486, 4.67, 14.492], [0.212, 10.328, 13.832], [0.301, 3.386, 19.589], [3.904, 4.707, 18.482], [8.88, 9.947, 15.823], [2.172, 9.568, 15.746], [9.192, 9.589, 17.798], [5.932, 9.302, 12.429], [5.367, 7.968, 19.479], [6.637, 8.292, 13.953], [7.66, 3.854, 17.083], [7.216, 6.402, 14.054], [8.616, 8.575, 13.609]]}, "structure_after_r2SCAN": {"cell_angstrom": [10.5, 10.5, 29.0], "elements": "O O Si Si Si Si O Si O O O Si O O O O O O O O Si Si Si Si O O O O O O O Si O O O O O O Si O Si O O O Si Si Si Si O O Si Si Si O O O Si O O O O O O Si Si Si O O O O O O Hf O O O Hf O Hf O O Hf Hf O Hf O O O O Hf O Hf Hf O O O O O O O O O O O O O O O O Hf O O Hf Hf O Hf O O O O Hf Hf Hf O Hf Hf Hf Hf O O O O O O Hf O O O O Hf Hf O O Hf Sn Lu O Sn O O Sn Sn Lu O O O O O O O Sn O O Sn O O O", "tags": "01000011111001110101001001000010001001101101101111101111101100010011000011211122222122212221112211222121211111121222211212121221121122211211212111111111111111111111111", "positions_angstrom": [[1.488, 1.186, 6.892], [3.748, 1.153, 10.222], [5.208, 3.607, 6.236], [2.001, 6.512, 8.457], [0.108, 1.765, 7.586], [2.524, 10.424, 6.666], [0.391, 3.874, 10.916], [8.181, 1.145, 11.926], [3.954, 2.089, 12.671], [2.984, 10.108, 12.416], [6.971, 2.23, 11.858], [10.142, 4.735, 7.886], [2.964, 9.984, 8.185], [0.808, 8.091, 12.218], [4.853, 9.362, 9.904], [1.921, 5.541, 16.321], [0.076, 7.246, 5.092], [1.143, 5.417, 13.62], [6.92, 10.474, 6.104], [7.231, 8.147, 10.394], [5.449, 0.636, 6.438], [6.545, 5.991, 6.378], [4.624, 5.685, 11.417], [3.738, 6.014, 6.101], [5.057, 3.62, 7.852], [6.654, 3.837, 9.837], [7.717, 6.801, 5.622], [5.443, 2.107, 5.759], [2.614, 6.814, 5.268], [1.752, 9.341, 5.734], [1.782, 7.247, 9.894], [5.653, 4.68, 8.916], [9.348, 0.839, 7.077], [1.266, 7.563, 7.461], [8.233, 0.665, 13.471], [9.539, 5.99, 7.066], [3.376, 6.123, 7.686], [5.182, 7.178, 11.519], [9.592, 4.798, 10.702], [9.103, 8.836, 6.207], [5.759, 8.59, 10.983], [0.252, 1.767, 9.202], [10.342, 3.314, 7.106], [9.552, 1.881, 11.576], [6.892, 3.776, 11.426], [9.23, 7.217, 6.022], [3.108, 1.075, 11.754], [9.306, 10.122, 14.187], [4.5, 5.282, 9.86], [9.149, 4.6, 9.162], [0.37, 2.254, 10.762], [4.172, 0.146, 9.063], [2.718, 5.904, 13.608], [8.331, 4.512, 11.688], [10.005, 6.322, 11.113], [3.164, 5.696, 12.052], [0.44, 7.651, 10.733], [7.96, 9.428, 8.302], [1.628, 1.657, 11.493], [8.078, 10.526, 10.753], [6.523, 4.466, 5.81], [3.907, 4.44, 5.673], [3.986, 0.092, 5.918], [8.336, 9.202, 9.857], [1.427, 7.761, 5.844], [8.323, 10.082, 6.875], [5.668, 4.615, 12.113], [9.878, 8.644, 9.983], [5.176, 6.732, 5.911], [1.083, 5.178, 8.497], [6.45, 5.825, 8.028], [5.37, 0.556, 8.058], [7.446, 1.635, 19.596], [6.155, 3.444, 14.738], [7.625, 4.542, 21.937], [9.395, 8.604, 19.53], [4.276, 3.022, 14.356], [9.402, 6.066, 20.155], [7.626, 8.323, 23.316], [0.631, 7.076, 21.734], [4.126, 4.547, 21.946], [5.876, 5.658, 22.22], [4.124, 8.326, 23.321], [7.848, 0.678, 17.875], [5.876, 0.414, 22.228], [0.626, 4.546, 21.946], [9.376, 1.777, 23.708], [0.41, 0.669, 17.677], [2.375, 1.782, 23.716], [4.126, 3.078, 23.34], [5.876, 1.779, 23.706], [0.641, 7.411, 19.621], [7.713, 7.39, 19.618], [7.794, 5.978, 18.302], [2.376, 9.474, 23.752], [2.376, 4.226, 23.759], [5.933, 9.198, 15.448], [4.063, 1.672, 15.807], [9.372, 4.222, 23.758], [0.629, 9.8, 21.936], [4.118, 1.828, 21.753], [5.977, 6.077, 16.54], [2.374, 7.031, 23.699], [5.882, 2.479, 18.291], [7.624, 1.824, 21.751], [7.882, 3.571, 19.452], [0.625, 8.492, 17.709], [5.882, 5.705, 20.037], [10.579, 3.758, 17.053], [6.194, 4.497, 18.322], [5.842, 0.395, 20.146], [4.114, 7.076, 21.735], [0.78, 1.613, 19.5], [0.628, 8.324, 23.32], [5.878, 9.47, 23.748], [2.376, 0.42, 22.233], [7.626, 9.797, 21.929], [2.693, 8.284, 19.715], [4.704, 10.099, 17.708], [4.124, 9.801, 21.936], [1.877, 7.684, 16.404], [0.626, 3.077, 23.34], [4.103, 9.876, 19.601], [9.377, 7.027, 23.688], [1.958, 4.468, 18.229], [9.376, 5.658, 22.22], [2.375, 5.664, 22.224], [4.022, 6.626, 19.501], [2.298, 2.417, 17.988], [5.879, 4.224, 23.758], [0.494, 7.828, 14.89], [2.442, 0.502, 20.05], [5.874, 7.03, 23.686], [0.628, 1.829, 21.753], [7.626, 3.075, 23.336], [2.236, 5.73, 20.014], [9.405, 0.904, 20.023], [9.374, 9.467, 23.746], [7.557, 8.503, 17.785], [9.331, 4.618, 18.47], [9.377, 0.414, 22.229], [0.463, 6.002, 18.241], [7.624, 7.07, 21.732], [2.076, 1.234, 16.377], [5.646, 8.11, 17.147], [9.781, 6.767, 13.523], [2.947, 7.43, 14.152], [1.791, 9.148, 13.708], [1.692, 2.628, 15.014], [3.716, 7.489, 17.403], [7.278, 5.014, 15.338], [0.632, 4.329, 15.278], [5.949, 1.031, 16.773], [9.286, 5.006, 14.709], [3.621, 4.848, 14.41], [0.29, 10.476, 13.718], [0.452, 3.564, 19.457], [4.051, 4.88, 18.352], [9.004, 10.021, 15.739], [2.281, 9.732, 15.642], [9.336, 9.762, 17.716], [5.982, 9.404, 12.379], [5.505, 8.133, 19.34], [6.758, 8.417, 13.877], [7.779, 3.989, 16.944], [7.369, 6.543, 13.959], [8.715, 8.719, 13.485]]}, "run_times": ["melt and quench of 2 cells with the learned potential PET-MAD, 64 runs (167 atoms): 2,305 to 6,877 s each on 4 vCPUs (AMD EPYC, Intel Xeon).", "r²SCAN relaxation, 128 runs (167 atoms): 154 to 1,148 s each on 16 vCPUs (AMD EPYC, Intel Xeon).", "HSE06 single point, 4 runs (167 atoms): 559 to 958 s each on 16 vCPUs (AMD EPYC, Intel Xeon)."]}